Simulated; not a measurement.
{"film": "amorphous LaAlO₃", "gas": "Ar", "method": "Plane-wave PAW DFT in VASP 6.6.1, at Γ, in fixed periodic cells with one neutral molecule or atom of the gas. The learned potential PET-MAD-S 1.6, with D3, proposed the sites and paths, and chose the optimiser's steps. Any structure here was then relaxed on r²SCAN+rVV10's own forces, with a cutoff of 400 eV and VASP's standard PAW datasets for most non-metals. Those settings also gave the vibrations, and leave multiple bonds such as N₂'s about 1% too long. Energies are single points at those structures, with more accurate datasets and a cutoff of 600 eV, in r²SCAN+rVV10, rev-vdW-DF2, PBE0-D3(BJ) and r²SCAN. The last lacks long-range dispersion, and any of them may prefer another site or path than the first's. Spin is assumed to be absent. Energies have no zero-point or thermal term, unless they say so.", "cells": "The film is modelled by 6 periodic cells, with no surface, which were chosen from 8 for a low energy and a wide gap. First the learned potential PET-MAD-S 1.6 quenched them from the melt at a median of about 60 K/ps, with springs to keep hot anions from pairing. r²SCAN, in an earlier build of our DFT code, then aged each by keeping whichever of over 100 local disturbances lowered it, and r²SCAN+rVV10 relaxed it to zero stress. This case tried 5 of them, with their atoms relaxed again in VASP.", "check_against_measurements": "This case has no verdict of its own. r²SCAN+rVV10's medians, with zero-point energy, were compared with measurements by marks that were set beforehand. For He, Ne, H₂, O₂, Ar and N₂ in plain, melt-quenched amorphous SiO₂ they're 0.07 eV from silica glass's heats of solution on average, and five bind too strongly. That passes the mark of 0.1 eV, but is 64% of their mean size, so it shows little more than that they're small. SiO₂ of ordinary density that was built by bond switching does the same.", "known_errors": "These are in r²SCAN+rVV10, with percentages of the values' mean size. A case's cells scatter by 0.12 eV (33%) on average, as a standard deviation, so a median of five is itself rough. In cells of 22 films, nearly all of light elements, eight k-points, relaxing at the final settings, or single points in a second code (our DFT code) each moved the value by at most 0.006 eV (under 2%) on average, as did eight copies of the cell with one molecule, in the learned potential. A harder search from another seed found a site more than 0.05 eV lower in 1 of 30 cells, by 0.38 eV (57% of that one).", "film_alone": {"atoms_in_a_cell": {"Al": 21, "La": 21, "O": 63}, "density_g_per_cm3": 4.96, "median_gap_at_Γ_eV": {"r²SCAN+rVV10": 4.14, "rev-vdW-DF2": 3.63, "PBE0-D3(BJ)": 6.0, "r²SCAN": 4.22}}, "definitions": "A cell's energy of solution is that of moving one molecule or atom from the vacuum to the lowest site found in that cell, and is negative where it binds. The gas has to stay whole, with no new covalent bond, though it may bind to a metal's ion, and H₂O, NH₃, HF and H₂ to any cation. The potential relaxed it from dozens of starts in each cell, and r²SCAN+rVV10 from the lowest few of those. A real film also has rare sites that cells so small lack, which could hold the first of a gas more tightly. The gas's vibrations are harmonic, with the film held. One whose force constant is negative or under 0.05 eV/Å² is listed as soft, and is raised to that wherever it's used. The film's strain energy is that of its atoms as they stand, with the gas taken away, minus the relaxed film's. Two of the film's atoms count as bonded up to 0.33 Å beyond their covalent radii's sum, but not a metal to a metal, Si or Ge, nor two cations that only share an edge. A bond is listed as broken or made only if their distance also changes by more than 0.5 Å.", "cells_with_a_value": 5, "doubts": ["Some of these results are doubtful; see the notes after them."], "median_energy_of_solution_eV": {"r²SCAN+rVV10": 0.8, "rev-vdW-DF2": 0.92, "PBE0-D3(BJ)": 0.8, "r²SCAN": 1.09}, "methods_with_dispersion_agree": {"on_the_sign": true, "spread_eV": 0.12, "as_a_percent_of_r²SCAN+rVV10's": 15}, "r²SCAN+rVV10's_median_with_the_gas's_zero-point_energy_eV": 0.83, "by_cell": {"cell 1": {"energy_above_the_free_gas_eV": {"r²SCAN+rVV10": 1.11, "rev-vdW-DF2": 1.23, "PBE0-D3(BJ)": 1.08, "r²SCAN": 1.4}, "r²SCAN+rVV10": {"zero-point_energy_above_the_free_gas's_eV": 0.03, "gas's_wavenumbers_per_cm": [160, 170, 190], "nearest_contacts_Å": "Ar···O 2.76, Ar···O 2.76, Ar···O 2.83, Ar···O 2.88, Ar···O 2.89, Ar···La 2.99", "gas's_Bader_charge": -0.04, "from_its_centre_to_the_untouched_film's_nearest_atom_Å": 2.21, "film's_largest_move_Å": "O 0.98", "film's_strain_energy_eV": 0.53, "part_of_that_which_stays_once_the_film_is_relaxed_without_the_gas_eV": 0.04, "film's_bonds_changed": {"broken": {"La–O": 2}, "made": {"La–O": 2}}, "film's_atoms_within_4_Å_of_that_centre": "O 1.39 1.14 -2.09; O 0.65 1.35 2.32; O -2.53 -1.23 -0.30; O 0.53 -2.83 0.05; O -1.90 2.10 0.58; La 2.49 -1.50 0.70; O -1.40 0.48 -2.67; Al -2.15 -0.93 -1.99; Al -0.18 1.76 -2.59; La -2.70 0.27 1.64; O 3.12 0.87 0.87; Al 0.39 -0.01 3.39; O 1.44 -1.36 2.95; O -1.10 -2.28 -2.49; Al 0.10 -3.25 -1.55; Al 2.31 1.93 2.01; O -1.20 -0.79 3.33; O -0.77 3.17 -1.72; La -0.35 3.47 1.72; Al -2.20 3.23 -0.68"}}, "cell 2": {"energy_above_the_free_gas_eV": {"r²SCAN+rVV10": 0.84, "rev-vdW-DF2": 1.01, "PBE0-D3(BJ)": 0.82, "r²SCAN": 1.12}, "r²SCAN+rVV10": {"zero-point_energy_above_the_free_gas's_eV": 0.02, "gas's_wavenumbers_per_cm": [90, 140, 160], "nearest_contacts_Å": "Ar···O 2.83, Ar···O 2.89, Ar···O 2.92, Ar···La 3.21, Ar···O 3.25, Ar···La 3.27", "gas's_Bader_charge": -0.03, "from_its_centre_to_the_untouched_film's_nearest_atom_Å": 1.93, "film's_largest_move_Å": "La 1.70", "film's_strain_energy_eV": 0.83, "part_of_that_which_stays_once_the_film_is_relaxed_without_the_gas_eV": 0.73, "film's_bonds_changed": {"broken": {"La–O": 6}, "made": {"La–O": 7}}, "film's_atoms_within_4_Å_of_that_centre": "O 2.45 0.41 -1.35; O 0.12 -1.42 2.51; O -2.17 1.94 -0.19; La -3.06 -0.36 -0.91; O 2.55 0.36 1.98; La -0.38 3.25 -0.17; O -1.60 -0.10 -2.85; La 0.56 -3.20 0.54; O -2.83 -0.83 1.49; O 1.58 -2.45 -1.65; Al 1.80 -1.04 2.70; O -1.14 -3.14 -1.01; O -0.17 2.40 -2.55; Al 2.84 -1.25 -1.77; O -1.53 1.72 2.89; La -0.33 -2.15 -3.10; Al -0.57 1.08 -3.62; Al -2.72 0.36 2.78"}}, "cell 3": {"energy_above_the_free_gas_eV": {"r²SCAN+rVV10": 0.51, "rev-vdW-DF2": 0.63, "PBE0-D3(BJ)": 0.53, "r²SCAN": 0.81}, "r²SCAN+rVV10": {"zero-point_energy_above_the_free_gas's_eV": 0.03, "gas's_wavenumbers_per_cm": [120, 130, 200], "nearest_contacts_Å": "Ar···O 2.74, Ar···O 2.92, Ar···O 2.93, Ar···O 2.96, Ar···O 2.99, Ar···O 3.02", "gas's_Bader_charge": -0.03, "from_its_centre_to_the_untouched_film's_nearest_atom_Å": 2.37, "film's_largest_move_Å": "O 0.40", "film's_strain_energy_eV": 0.24, "film's_bonds_changed": "none", "film's_atoms_within_4_Å_of_that_centre": "O 1.48 2.09 -0.97; O -2.05 -0.60 -2.00; O -2.74 -0.78 0.70; O -0.85 -0.35 2.82; O -0.48 -2.91 -0.51; O 2.61 -1.48 0.37; Al -2.29 0.38 2.05; La 3.00 0.75 0.21; O -2.13 1.99 1.41; La -1.12 -2.61 1.63; Al -0.67 -0.94 -3.08; Al 0.90 3.38 0.01; O -2.09 2.26 -1.68; O 0.50 3.06 1.66; O 1.10 -0.88 -3.23; Al 0.72 -0.82 3.51; La 2.19 -2.47 -1.64; Al -3.59 -0.25 -0.91; O 2.15 0.13 3.05; Al -2.90 2.46 -0.09"}}, "cell 4": {"energy_above_the_free_gas_eV": {"r²SCAN+rVV10": 0.8, "rev-vdW-DF2": 0.92, "PBE0-D3(BJ)": 0.8, "r²SCAN": 1.09}, "r²SCAN+rVV10": {"zero-point_energy_above_the_free_gas's_eV": 0.03, "gas's_wavenumbers_per_cm": [140, 140, 210], "nearest_contacts_Å": "Ar···O 2.73, Ar···O 2.78, Ar···O 2.81, Ar···O 2.87, Ar···La 2.97, Ar···O 3.00", "gas's_Bader_charge": -0.03, "from_its_centre_to_the_untouched_film's_nearest_atom_Å": 2.52, "film's_largest_move_Å": "O 0.29", "film's_strain_energy_eV": 0.3, "film's_bonds_changed": "none", "film's_atoms_within_4_Å_of_that_centre": "O -2.14 1.48 -0.82; O 2.30 -1.48 -0.52; O -0.62 -2.22 -1.61; O 2.12 1.87 0.48; La -0.67 -1.08 2.69; O -1.69 0.81 2.35; Al 1.05 -2.57 -1.16; La -0.48 3.01 -0.16; O 1.67 -0.86 2.78; O 1.73 1.73 -2.45; La -2.82 -0.72 -2.17; La 3.49 -0.14 1.07; O -2.15 -2.75 1.43; Al 2.71 2.44 -1.11; La 2.60 -0.47 -2.92; Al 2.14 2.65 2.05; O 0.57 3.36 2.05"}}, "cell 5": {"energy_above_the_free_gas_eV": {"r²SCAN+rVV10": 0.52, "rev-vdW-DF2": 0.66, "PBE0-D3(BJ)": 0.56, "r²SCAN": 0.81}, "r²SCAN+rVV10": {"zero-point_energy_above_the_free_gas's_eV": 0.03, "gas's_wavenumbers_per_cm": [110, 160, 170], "nearest_contacts_Å": "Ar···O 2.85, Ar···O 3.00, Ar···La 3.01, Ar···O 3.04, Ar···Al 3.09, Ar···O 3.11", "gas's_Bader_charge": -0.03, "from_its_centre_to_the_untouched_film's_nearest_atom_Å": 2.12, "film's_largest_move_Å": "O 1.30", "film's_strain_energy_eV": 0.32, "film's_bonds_changed": {"broken": {"Al–O": 2, "La–O": 3}, "made": {"La–O": 3}}, "film's_atoms_within_4_Å_of_that_centre": "O 1.83 -2.16 -0.34; O 0.01 -0.46 2.97; La 0.90 1.91 -2.14; O -1.47 2.54 0.78; Al 0.29 -3.04 -0.42; O -0.80 -2.81 1.06; La -1.97 0.90 2.28; O -0.67 -2.58 -1.84; O -2.55 1.15 -1.67; O -3.04 -0.69 0.97; O 1.91 -0.13 -2.67; La 2.30 0.40 2.32; La -2.78 -1.31 -1.20; O 3.25 0.83 0.39; Al -0.17 -2.19 2.72; Al -2.20 2.65 -0.77; Al 2.56 -1.60 -1.87; O 1.75 3.44 -0.64"}}}, "notes_on_the_results": {"doubts": ["At cell 5's lowest site, the film has settled 0.10 eV below its first form, even with the gas taken out, so that energy counts from the settled film.", "At cell 5's lowest site, the relaxation stopped at its limit, with forces of up to 0.05 eV/Å."]}, "run_times": ["r²SCAN+rVV10 relaxation and vibrations of the free gas, in VASP (1 atoms): 98 s on 16 vCPUs (Intel Xeon).", "single points in r²SCAN+rVV10, then rev-vdW-DF2, then r²SCAN, then PBE0-D3(BJ), in VASP, 17 runs (1 to 106 atoms): 177 to 23,808 s each on 16 vCPUs (AMD EPYC, Intel Xeon).", "r²SCAN+rVV10 relaxation of the film alone, in VASP, 14 runs (105 atoms): 484 to 10,708 s each on 16 vCPUs (AMD EPYC, Intel Xeon).", "the search for sites and paths with the learned potential PET-MAD-S 1.6, 5 runs (106 atoms): 5,624 to 9,761 s each on 16 vCPUs (AMD EPYC, Intel Xeon).", "r²SCAN+rVV10 relaxation of the gas at a site, in VASP, 10 runs (106 atoms): 498 to 1,170 s each on 16 vCPUs (AMD EPYC, Intel Xeon).", "r²SCAN+rVV10 search for the saddle at a top, in VASP, 26 runs (106 atoms): 940 to 7,545 s each on 16 vCPUs (AMD EPYC, Intel Xeon).", "r²SCAN+rVV10 relaxations from both sides of the highest top, in VASP, 5 runs (106 atoms): 3,237 to 5,599 s each on 16 vCPUs (AMD EPYC, Intel Xeon).", "single points in r²SCAN+rVV10, in VASP, 10 runs (105 atoms): 525 to 9,742 s each on 16 vCPUs (AMD EPYC).", "r²SCAN+rVV10 vibrations of the gas in the held film, in VASP, 10 runs (106 atoms): 878 to 1,721 s each on 16 vCPUs (AMD EPYC, Intel Xeon).", "a search for the saddle at a top, in VASP, with no result as it passed its time limit: 28,804 s on 16 vCPUs (AMD EPYC).", "r²SCAN+rVV10 search for the saddle at a top, in VASP (106 atoms): 3,400 s on 32 vCPUs (Intel Xeon)."]}